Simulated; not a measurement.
{"formula": "YZr2Pt9", "space_group": "P4/mmm", "property": "plasma frequency and Fermi velocity", "method": {"name": "r²SCAN", "program": "The DFT code and BoltzTraP2 26.3.1", "known_error": "In our tests on 28 metals, its plasma frequencies missed the measured ones by 13% in the median and were mostly too high, most of all in the magnets Fe and FeSn, at 1.7 and 2.6 times the measured."}, "notes": ["BoltzTraP2 interpolated the bands from 270 irreducible k-points. The sums over the Fermi surface are at 300 K, without spin–orbit coupling. The plasma frequency is Drude's, unscreened. All electrons are taken to have one mean free path λ, which isn't calculated. Correlations that make electrons heavier are left out."], "structure": {"cell": {"a": 4.045, "c": 12.146}, "sites": [["Y", "1a", 0, 0, 0], ["Zr", "2g", 0, 0, 0.3334], ["Pt", "1c", 0.5, 0.5, 0], ["Pt", "2e", 0, 0.5, 0.5], ["Pt", "2h", 0.5, 0.5, 0.3369], ["Pt", "4i", 0, 0.5, 0.174]], "relaxed_in": "r²SCAN", "starting_structure": "a calculated one from the Alexandria database"}, "values": {"plasma_frequency_eV": 3.12, "rms_fermi_velocity_1e5_m_per_s": 4.48, "resistivity_times_mean_free_path_1e-16_ohm_m2": 25.6, "lowest_plasma_frequency_eV": 2.71, "highest_plasma_frequency_eV": 3.31, "resistivity_times_mean_free_path_along_best_axis_1e-16_ohm_m2": 24.0, "resistivity_times_mean_free_path_along_worst_axis_1e-16_ohm_m2": 29.5}, "ground_state": {"method": "r²SCAN", "program": "dft", "energy_above_hull_meV_per_atom": 0, "magnetic_order": "none"}, "notes_on_the_results": {"notes": ["The plasma frequency is 3.31 eV in the ab plane and 2.71 along c, with a root mean square of 3.12. On their own k-mesh, these sums have 0.31 states per eV and atom at the Fermi level.", "The resistivity times λ is 24.0 × 10⁻¹⁶ Ω m² in the ab plane and 29.5 along c, with a harmonic mean of 25.6."]}, "run_times": {"this_property": ["r²SCAN single point with band energies (12 atoms, 256 k-points, bands at 50 k-points): 25 s on 4 vCPUs (AMD EPYC).", "r²SCAN single point with band energies, 4 runs (12 atoms, 256 k-points): from 16 s (bands at 115 k-points) to 26 s (bands at 320 k-points) on 16 vCPUs (AMD EPYC), summing to 84 s.", "BoltzTraP2, band interpolation and Boltzmann transport, 3 runs (12 atoms, 7 bands): from 5 s (50 irreducible k-points) to 7 s (270 irreducible k-points) on 4 vCPUs (AMD EPYC), summing to 18 s.", "Together these used 25 vCPU-minutes."]}}